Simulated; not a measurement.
{"formula": "NbOF3", "space_group": "Cmcm", "property": "point defect", "of": {"defect": "interstitial H"}, "method": {"name": "r²SCAN+rVV10 supercell at one k-point, searched from several starting structures in PBEsol, relaxed in VASP, given its energies by single points in our DFT code, corrected for its size, and set against HSE06's band edges", "program": "VASP 6.6.1 for the supercells' structures, with our DFT code for their energies, our DFT code for the band edges and the permittivity, and pydefect 0.10.1 for the correction", "known_error": "Hydrogen's levels were 0.07 eV from measured ones on average in eight semiconductors, though in wide gaps it came out deep where a shallow state is also seen; formation energies were 0.5 eV off for Schottky and Frenkel pairs, nearly all in halides, and a like calculation of neutral oxygen vacancies was 0.8 eV off. All those tests but the oxygen vacancies' had VASP's energies for the supercells, and not our DFT code's. The cells weren't relaxed again in our DFT code, which would usually change the energies only slightly."}, "notes": ["Charges from +1 to −1 were calculated, in a supercell of 80 atoms whose images lie 11.1 Å apart. There, at one mean-value k-point, away from Γ, VASP relaxed twelve defect structures with PBEsol, and then, with r²SCAN+rVV10, the best at each charge that the defect held. A relaxation stops, often at its first step in the second functional, once it is predicted to gain under 4 meV more in the first or 8 meV in the second, and that gain is counted. One that runs out of steps may have up to 50 meV left. The size correction (after Kumagai and Oba) uses a static permittivity of 5 to 161 by axis.", "Only its likeliest places were calculated, so a lower one may have been missed. Only the nearest neighbours are listed, so longer bonds may be left out. In such a compound of Nb, HSE06's gap may be too wide as well as too narrow, and the levels' depths err with it. The edges' error also passes into the formation energies of charged states, and of those with a shallow or localised carrier.", "The remaining notes are on the crystal's structure and ground state.", "In a wide-gap oxide of Ti, V, Nb, Ta, Mo or W, the gap in r²SCAN+rVV10 is typically 0 to 15% below the measured edge of absorption, by our tests."], "values": {"host_band_gap_eV": 4.04, "stable_charges": [1, 0], "transition_levels": [{"charges": "+1/0", "above_valence_band_eV": 4.03, "below_conduction_band_eV": 0.01, "kind": "shallow donor"}], "formation_energy_with_fermi_level_at_valence_band_top_eV": {"+1": -3.06, "0": 0.97}, "formation_energy_with_fermi_level_in_mid_gap_eV": -1.04, "growth_for_these_energies": {"favours_the_defect": "most", "chemical_potentials_from_elements_at_0_K_eV": {"H": -0.71}, "in_equilibrium_with": ["H₂ gas at 1000 K and 1 bar"]}}, "structure": {"cell": {"a": 8.184, "b": 5.575, "c": 5.615}, "sites": [["Nb", "4c", 0, 0.2236, 0.25], ["O", "4a", 0, 0, 0], ["F", "4b", 0, 0.5, 0], ["F", "8g", 0.224, 0.2902, 0.25]], "relaxed_in": "r²SCAN+rVV10", "starting_structure": "a calculated one from the Open Quantum Materials Database"}, "ground_state": {"method": "r²SCAN+rVV10", "program": "our DFT code", "energy_above_hull_meV_per_atom": 0, "magnetic_order": "none"}, "notes_on_the_results": {"notes": ["Aligned by the mean electrostatic potential, HSE06's valence-band top lies 0.71 eV below r²SCAN+rVV10's, and its conduction-band bottom 0.36 eV above r²SCAN+rVV10's, whose gap is 2.98 eV with the supercell's settings. Unless it is said below, a deep level stays put while those edges move, so its depth changes by that edge's shift.", "The formation energies and levels are from single points in our DFT code with r²SCAN+rVV10, at the same k-point, on the structures that VASP relaxed: the perfect cell's and the defect's at a charge of +1. The elements' energies are our DFT code's too, as the chemical potentials are. The structures, the spins, the orbitals that decide which states count and the band masses are VASP's. So are r²SCAN's own gap and band edges above.", "The level (+1/0) is shallow: no deeper state of its electron was found by a search that began in PBEsol, and a hydrogen-like model with a calculated band mass of 0.62 free-electron masses binds it by roughly 0.011 eV.", "At a charge of +1, it has 2 F at 1.15 Å.", "H₂ is taken as no richer than at 1000 K and 1 bar, and all else is at 0 K. Steam and hydrogen's other gaseous compounds are counted only as solids at 0 K, so in a crystal that hydrogen reduces easily the true formation energy is higher. With the Fermi level less than 3.06 eV above the valence-band top its energy is below zero, so it would form until it had pushed the Fermi level back."]}, "run_times": {"this_property": ["Our DFT code, r²SCAN single point, 2 runs (10 atoms): 5 s (72 k-points) and 8 s (300 k-points) on 4 vCPUs (AMD EPYC).", "Our DFT code, r²SCAN single point with band energies, 2 runs (10 atoms, 72 k-points): 7 s (bands at 4 k-points) and 9 s (bands at 92 k-points) on 4 vCPUs (AMD EPYC).", "Our DFT code, HSE06 single point (10 atoms, 48 k-points): 16 s on 16 vCPUs (AMD EPYC).", "Our DFT code, r²SCAN single point with band energies (10 atoms, 180 k-points, bands at 4 k-points): 6 s on 4 vCPUs (AMD EPYC).", "Our DFT code, r²SCAN DFPT Γ-point phonons, permittivity and Born charges with their ground state (10 atoms, 72 k-points, further k-points of its own for the field's response): 31 s on 16 vCPUs (AMD EPYC).", "pydefect, finite-size charge corrections, 14 runs: 2 to 3 s each on 4 vCPUs, summing to 29 s.", "Our DFT code, r²SCAN+rVV10 single point, 2 runs (1 k-point): 26 s (81 atoms, charged cell) and 72 s (80 atoms) on 4 vCPUs (Intel Xeon).", "Our DFT code, r²SCAN+rVV10 single point with band energies (10 atoms, 180 k-points, bands at 4 k-points): 15 s on 4 vCPUs (Intel Xeon).", "Its runs, timed or not, include those on the perfect crystal, and any on an element, but not those behind its hull of competing phases."]}}